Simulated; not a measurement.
{"formula": "SrCa5Br12", "space_group": "C2/m", "property": "effective masses", "method": {"name": "r²SCAN+rVV10 without spin–orbit coupling or phonons, as the bare bands' conductivity masses, averaged over each edge's carriers at 300 K", "program": "The DFT code and BoltzTraP2 26.3.1", "known_error": "In our tests against HSE06 with spin–orbit coupling, r²SCAN's mean masses were 8% off for the electrons of 12 semiconductors and 13% off for the holes of nine, which were mostly too light."}, "notes": ["A carrier's mass is the harmonic mean over directions.", "The distance to the next band is the least at one k-point, among the states within 0.1 eV of the edge.", "The calculated cell is nearly 3 copies of a smaller one. That folds the bands, so the next band can be the same one, brought from another wavevector.", "The remaining notes are on the crystal's structure and ground state.", "The gap of a halide in r²SCAN+rVV10 is typically 25 to 35% too narrow, by our tests."], "values": {"electron_mass_mₑ": 0.97, "electron_masses_by_direction_mₑ": {"along b": 0.74, "along a": 0.74, "normal to the ab plane": 2.5}, "electron_mass_within_layers_mₑ": 0.74, "electron_density_of_states_mass_mₑ": 2.4, "effective_density_of_conduction_states_at_300_K_per_cm3": 9.5e+19, "distance_to_the_next_conduction_band_eV": 0.06, "hole_mass_mₑ": 1.2, "hole_masses_by_direction_mₑ": {"normal to the ab plane": 0.59, "along a": 2.3, "along b": 2.3}, "hole_mass_within_layers_mₑ": 2.3, "hole_density_of_states_mass_mₑ": 1.4, "effective_density_of_valence_states_at_300_K_per_cm3": 4.3e+19, "distance_to_the_next_valence_band_eV": 0.33}, "structure": {"cell": {"a": 7.414, "b": 12.84, "c": 12.674, "beta": 101.24}, "sites": [["Sr", "2a", 0, 0, 0], ["Ca", "2d", 0, 0.5, 0.5], ["Ca", "4g", 0, 0.3333, 0], ["Ca", "4h", 0, 0.1666, 0.5], ["Br", "4i", 0.125, 0, 0.3759], ["Br", "4i", 0.3056, 0, 0.8726], ["Br", "8j", 0.126, 0.3335, 0.3774], ["Br", "8j", 0.2165, 0.174, 0.1275]], "relaxed_in": "r²SCAN+rVV10", "starting_structure": "a calculated one from the Alexandria database"}, "ground_state": {"method": "r²SCAN+rVV10", "program": "dft", "energy_above_hull_meV_per_atom": 13, "magnetic_order": "none"}, "run_times": {"this_property": ["r²SCAN+rVV10 single point with band energies, 6 runs (18 atoms, 18 k-points): from 17 s (bands at 32 k-points) to 58 s (bands at 320 k-points) on 16 vCPUs (Intel Xeon), summing to 3.5 min.", "BoltzTraP2, band interpolation and Boltzmann transport (18 atoms, 10 bands, 548 irreducible k-points): 16 s on 4 vCPUs (AMD EPYC).", "Together these used 58 vCPU-minutes."]}}